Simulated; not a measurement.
{"formula": "CsI", "space_group": "Pm-3m", "property": "the electronic and static permittivities, Born charges and optical vibrations at Γ", "method": {"name": "the dielectric response, starting from the crystal as relaxed in r²SCAN+D4", "program": "our DFT code", "run_in": "r²SCAN+D4", "as_run": ["Our DFT code calculated the response to a field by perturbation theory in r²SCAN, and the vibrations at Γ from displacements in r²SCAN+D4, for the relaxed crystal."], "by_quantity": ["birefringence: r²SCAN, of the electrons alone, at long wavelengths; in size", "electronic permittivity: r²SCAN", "refractive index: r²SCAN, of the electrons alone, at long wavelengths"], "in_general": "Perturbation theory gives the electronic permittivity and, except in most magnets, the Born charges. Where it can't take the ground state's functional, another stands in. Harmonic vibrations give the ions' part. Against measurements, r²SCAN's electronic permittivity was typically 5% off (HSE06's 2%), at worst 31% high or 66% low, and the top frequency 3%. Across 120 crystals, r²SCAN's static permittivity was typically 4% off below 20, and 21% above. Our DFT code gives the electrons' response and force constants. A repeat uses VASP. Our own scripts take slopes where runs give only forces or Berry phases, impose symmetry and sum rules, find the modes, and apply Gonze and Lee's formulas."}, "notes": ["Our DFT code calculated the response to a field by perturbation theory in r²SCAN, and the vibrations at Γ from displacements in r²SCAN+D4, for the relaxed crystal."], "structure": {"cell": {"a": 4.583}, "sites": [["Cs", "1a", 0, 0, 0], ["I", "1b", 0.5, 0.5, 0.5]], "relaxed_in": "r²SCAN+D4", "starting_structure": "a measured one from the Crystallography Open Database"}, "values": {"electronic_permittivity": "3.13 (in r²SCAN)", "static_permittivity": 6.8, "refractive_index": "1.77 (in r²SCAN)", "birefringence": "0 (in r²SCAN)", "lowest_optical_vibration_at_Γ_in_cm⁻¹": 60, "highest_vibration_at_Γ_without_the_longitudinal_shift_in_cm⁻¹": 60, "highest_vibration_at_Γ_with_the_longitudinal_shift_in_cm⁻¹": 88}, "notes_on_the_results": {"notes": ["Electronic permittivity ε∞, with the ions held: 3.13. Well below the gap and above the vibrations, the mean gives a refractive index of 1.770.", "Born charges in e, as means over directions: Cs +1.29, I −1.29.", "Static permittivity, with the ions free and the cell held: 6.78. The ions' part comes from the vibration at 60 cm⁻¹, whose kinetic energy is 51% I and 49% Cs.", "Optical vibrations at Γ, without the longitudinal shift, in cm⁻¹: 60* (×3). Those marked * are infrared-active. With the field that a long polar wave brings, the highest frequency in any direction is 88 cm⁻¹."]}, "run_times": {"this_calculation": ["Our DFT code, r²SCAN+D4 finite-difference Γ-point phonons with their ground state (2 atoms, 5×5×5 k-mesh): 7 s on 4 vCPUs (Intel Xeon).", "Our DFT code, r²SCAN DFPT permittivity and Born charges with their ground state (2 atoms, 5×5×5 k-mesh, 6×6×6 k-mesh for the field's response in a reduced basis): 19 s on 4 vCPUs (Intel Xeon).", "Together these used 1.7 vCPU-minutes."]}}